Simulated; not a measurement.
{"formula": "MgCr2O2(PO4)2", "space_group": "P1", "property": "magnetic ground state among collinear orders", "method": {"name": "r²SCAN+U (U = 1 eV on Cr)", "program": "dft", "known_error": "On oxides and halides with a U in our tests, it told rightly whether a magnet has a net moment or is an antiferromagnet in 158 of 184, missed measured ordered moments by 0.3 μB on average, and gave an order to 10 of 11 that really have none. Its competing phases and elements may have used one too. Put on one zero, their energies agreed within 0.13 meV per atom in nine of ten, but about one magnetic run in fifty ended in another state."}, "notes": ["The moments are spins alone, and a site's is that within a sphere whose radius is about 0.4 of its atom's shortest bond.", "A label such as Cr1 counts that element's sites, in the structure's order."], "caution": "Some of these results are doubtful; see the notes after them.", "structure": {"cell": {"a": 5.179, "b": 5.268, "c": 6.836, "alpha": 106.98, "beta": 107.24, "gamma": 98.04}, "sites": [["Mg", "1a", 0, 0, 0], ["Cr", "1a", 0.7344, 0.3684, 0.7743], ["Cr", "1a", 0.7445, 0.3886, 0.2851], ["P", "1a", 0.0751, 0.0111, 0.5338], ["P", "1a", 0.4181, 0.7342, 0.0273], ["O", "1a", 0.0489, 0.7051, 0.4302], ["O", "1a", 0.1089, 0.6311, 0.8767], ["O", "1a", 0.3738, 0.1477, 0.6898], ["O", "1a", 0.428, 0.0412, 0.1315], ["O", "1a", 0.4813, 0.5864, 0.19], ["O", "1a", 0.6257, 0.7098, 0.9039], ["O", "1a", 0.6776, 0.412, 0.5212], ["O", "1a", 0.8348, 0.3153, 0.0406], ["O", "1a", 0.893, 0.0534, 0.6812], ["O", "1a", 0.9875, 0.1292, 0.3478]], "relaxed_in": "r²SCAN+U (U = 1 eV on Cr)", "starting_structure": "a calculated one from the Materials Project"}, "values": {"magnetic_order": "ferromagnetic", "kind_of_order_is_decided_in_this_method": true, "net_moment_μB_per_formula_unit": 4.0, "magnetisation_T": 0.28, "site_moments_μB": {"Cr1": 1.84, "Cr2": 1.64, "O7": -0.42, "O8": -0.11}, "list_of_orders": [{"order": "parallel spins", "energy_meV_per_magnetic_atom": 0}, {"order": "spins opposed in none of the Cr1–Cr2 pairs at 3.39 Å, none at 3.45 Å, all of the Cr1–Cr1 pairs at 5.18 Å and all at 5.27 Å", "energy_meV_per_magnetic_atom": 1.6}, {"order": "spins opposed in none of the Cr1–Cr2 pairs at 3.39 Å, none at 3.45 Å, all of the Cr1–Cr1 pairs at 5.18 Å and none at 5.27 Å", "energy_meV_per_magnetic_atom": 1.7}, {"order": "spins opposed in all of the Cr1–Cr2 pairs at 3.39 Å, none at 3.45 Å, none of the Cr1–Cr1 pairs at 5.18 Å and all at 5.27 Å", "energy_meV_per_magnetic_atom": 248}]}, "ground_state": {"method": "r²SCAN+U", "program": "dft", "energy_above_hull_meV_per_atom": 36}, "notes_on_the_results": {"notes": ["By their coarse meshes of k-points, the list's energies can be several meV off.", "The crystal's relaxation moved far from the starting structure.", "Learned potentials relaxed some other structures of this formula and put them higher, and DFT didn't calculate them, so one may still be lower.", "The pairs that O bridges at over 140° are Cr–O–Cr at 3.39 Å (154°).", "This is the lowest state found from 25 collinear starts. The list's distances and energies, per Cr, are from rougher runs with fewer k-points, on the structure relaxed from parallel spins. With the full k-points, and relaxed only where that promised a gain, the best other state lies 2.4 meV per Cr higher. The list leaves out further states, from +2.0 up.", "The electrons with a U may settle in several states, and this is the lowest that a search found in this cell.", "In our tests on oxides of tetravalent or pentavalent Cr, so narrow a gap in r²SCAN with a U was typically a quarter of HSE06's. So it may be several times too narrow, though the only one that we could set against measurement was too wide."]}}